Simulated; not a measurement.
{"formula": "CuGeF5", "space_group": "Immm", "property": "infrared spectrum", "method": {"name": "r²SCAN, from the harmonic vibrations at Γ and the Born charges", "program": "dft", "known_error": "In our tests of r²SCAN on 200 measured infrared and Raman lines of 41 crystals, half of the frequencies were within 1.6% and nine in ten within 7%, soft ones worst, but no intensity was compared with a measurement."}, "notes": ["By symmetry, the optical modes are 2Ag + B1g + B2g + 2B3g, seen in Raman spectra alone; and 4B1u + 4B2u + 4B3u, seen in infrared spectra alone.", "Only a few kinds of bond are examined in naming a mode's motion, so it may also stretch others.", "The lines are at their harmonic, transverse frequencies, and a negative one is imaginary. Stability away from Γ wasn't calculated. Intensities are areas, averaged over directions and for a mole of the formula as it's written. A relative one has the largest as 100, and is null where symmetry forbids the line. Brackets give the direction of the field that is absorbed. Only the main shares of the kinetic energy are given.", "The remaining notes are on the crystal's structure and ground state.", "r²SCAN puts Cu's and Ag's filled d levels too high, so such a compound's gap is typically 1 to 2 eV too narrow, and can close."], "caution": "Some of these results are doubtful; see the notes after them.", "values": {"infrared_active_lines": 12, "strongest_line_cm-1": null}, "structure": {"cell": {"a": 3.782, "b": 6.411, "c": 7.556}, "sites": [["Cu", "2a", 0, 0, 0], ["Ge", "2c", 0.5, 0.5, 0], ["F", "2d", 0.5, 0, 0.5], ["F", "4h", 0, 0.2775, 0.5], ["F", "4i", 0, 0, 0.264]], "relaxed_in": "r²SCAN", "starting_structure": "a calculated one from the Alexandria database"}, "ground_state": {"method": "r²SCAN", "program": "dft", "energy_above_hull_meV_per_atom": 90, "magnetic_order": "none"}, "notes_on_the_results": {"notes": ["In r²SCAN the gap is only 0.06 eV, under our limit of 0.1 eV, below which the response to a field may not be converged. So the spectrum's numbers are only as calculated, and the instability is unsure too. None but the number of lines counts as a value.", "The second strongest line, at 629 cm⁻¹, is 92% as strong as the strongest, so a small error could make them change places.", "The Born charges, as means over directions and each element's atoms, are 1.09 for Cu, 3.77 for Ge and −0.97 for F. A line's dipole needn't follow from the mean Born charges, since their principal values run from −2.74 to −0.55 for F.", "An imaginary frequency means that in r²SCAN the crystal would distort along that vibration. Moving the atoms along the vibration at 48i cm⁻¹ would lower the space group to C2/m.", "The highest longitudinal wave lies at 658 cm⁻¹."]}, "run_times": {"this_property": ["r²SCAN DFPT Γ-point phonons, permittivity and Born charges with their ground state (7 atoms, 500 k-points, 10,976-point k-mesh for the density and further k-points of its own for the field's response): 2.8 min on 16 vCPUs (Intel Xeon)."]}}